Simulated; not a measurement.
{"formula": "Pb3Bi(PO4)3", "space_group": "Cc", "property": "the gap and the moments in a hybrid functional", "method": {"name": "a hybrid functional, starting from the crystal as relaxed in r²SCAN", "program": "dft", "settings": {"hybrid": "r2SCAN0"}, "run_in": "r²SCAN0", "as_run": ["The DFT code calculated the crystal as relaxed in r²SCAN, with no atom moved, in r²SCAN0, which has 25% exact exchange at every range, with the rest of exchange and correlation from r²SCAN."], "in_general": "Bands and any moments are made self-consistent in the hybrid from the ground state's magnetic order, with atoms held and without spin–orbit coupling. The less a crystal screens, the more exact exchange it needs. In our tests against 125 nonmagnetic solids' measured gaps, HSE06 was mostly nearer where PBE0 gave under 5 eV, which averaged 0.5 too wide. PBE0 was nearer above. Beyond 6.5 eV both fell short. The DFT code gives the levels and the moments, and our own scripts find the band edges among them.", "caveats": ["Spin–orbit coupling, which is left out, may narrow this gap. In our tests on 266 insulators with bismuth, pooled over methods from PBE and r²SCAN to hybrids and G₀W₀, it took 0.45 eV off the gap in the median, and up to 1.7.", "The real crystal is cubic, with Pb and Bi mixed on one site. This is an ordered model of it."]}, "notes": ["The DFT code calculated the crystal as relaxed in r²SCAN, with no atom moved, in r²SCAN0, which has 25% exact exchange at every range, with the rest of exchange and correlation from r²SCAN."], "values": {"band_gap_by_r²SCAN0_in_eV": 6.12}, "structure": {"cell": {"a": 10.427, "b": 14.722, "c": 9.016, "beta": 125.27}, "sites": [["Pb", "4a", 0, 0.0046, 0], ["Pb", "4a", 0.0809, 0.4289, 0.8598], ["Pb", "4a", 0.108, 0.2524, 0.2051], ["Bi", "4a", 0.3319, 0.168, 0.8545], ["P", "4a", 0.2502, 0.3702, 0.6072], ["P", "4a", 0.3135, 0.0618, 0.4823], ["P", "4a", 0.4455, 0.31, 0.2252], ["O", "4a", 0.0451, 0.1255, 0.6933], ["O", "4a", 0.079, 0.3448, 0.4468], ["O", "4a", 0.1569, 0.0768, 0.2985], ["O", "4a", 0.2546, 0.4041, 0.7708], ["O", "4a", 0.2697, 0.3339, 0.0995], ["O", "4a", 0.2885, 0.073, 0.6358], ["O", "4a", 0.305, 0.4453, 0.5376], ["O", "4a", 0.3518, 0.2837, 0.6595], ["O", "4a", 0.3727, 0.0374, -0.0003], ["O", "4a", 0.44, 0.127, 0.5103], ["O", "4a", 0.4686, 0.2116, 0.1837], ["O", "4a", 0.501, 0.3197, 0.4239]], "relaxed_in": "r²SCAN", "starting_structure": "a calculated one from the Materials Project"}, "notes_on_the_results": {"notes": ["Band gap (r²SCAN0): 6.12 eV, indirect, from the zone-boundary point k = (1, 0, −0.5) to a point near k = (0.08, 0.5, 0.17). The least direct gap is 6.16 eV, at a point near k = (0.92, 0, −0.53). Spin–orbit coupling, which is left out, may narrow this gap. In our tests on 266 insulators with bismuth, pooled over methods from PBE and r²SCAN to hybrids and G₀W₀, it took 0.45 eV off the gap in the median, and up to 1.7. r²SCAN's own gap is 4.29 eV, and its least direct gap is 4.33 eV. Here k is in the reciprocal axes of the conventional cell."]}, "run_times": {"this_calculation": ["r²SCAN0 single point with band energies (38 atoms, 2×2×2 k-mesh, bands at 2 k-points): 1.9 min on 16 vCPUs (AMD EPYC)."]}}